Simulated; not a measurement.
{"formula": "V4MnAl", "space_group": "C2/m", "property": "electric field gradients and quadrupole couplings", "method": {"name": "r²SCAN", "program": "dft", "known_error": "In our tests on 74 crystals, none a known magnet or with a U, 83 quadrupole couplings lay typically 10% from the measured ones, but small ones can be far off, and in four salts with nearly degenerate d orbitals Fe's Mössbauer splittings were mostly 1.6 to 3 times too large."}, "notes": ["The gradients are for atoms at rest. Vzz is the tensor's principal value of largest size. A coupling is the size of eQVzz/h, for the isotope's tabulated quadrupole moment Q (Stone, IAEA, INDC(NDS)-0833, 2021). A site's number counts its element's sites in the structure's order.", "The gradients are those of the magnetic state, whose order, uneven filling of the orbitals or slight distortion can give a site a gradient or an asymmetry that the structure's symmetry forbids. Where it makes a site's atoms differ, the largest is given. An NQR line leaves out the hyperfine field of that order, which would split it.", "The remaining notes are on the crystal's structure and ground state.", "r²SCAN can give a metal moments that are too large, or that the real one lacks, and can choose the wrong order."], "caution": "Some of these results are doubtful; see the notes after them.", "values": {"sites": {"V1": {"Vzz_1e21_V_per_m2": -2.27, "asymmetry": 0.54, "isotope": "51V", "quadrupole_coupling_size_MHz": 2.85, "highest_NQR_line_MHz": 0.592}, "V2": {"Vzz_1e21_V_per_m2": 2.0, "asymmetry": 0.54, "isotope": "51V", "quadrupole_coupling_size_MHz": 2.51, "highest_NQR_line_MHz": 0.522}, "Mn": {"Vzz_1e21_V_per_m2": 1.86, "asymmetry": 0.72, "isotope": "55Mn", "quadrupole_coupling_size_MHz": 14.9, "highest_NQR_line_MHz": 4.12}, "Al": {"Vzz_1e21_V_per_m2": 0.51, "asymmetry": 0.26, "Vzz_axis": "towards a neighbouring Mn", "isotope": "27Al", "quadrupole_coupling_size_MHz": 1.82, "highest_NQR_line_MHz": 0.539}}}, "structure": {"cell": {"a": 8.988, "b": 4.211, "c": 5.214, "beta": 124.98}, "sites": [["V", "4i", 0.3212, 0, 0.1526], ["V", "4i", 0.3396, 0, 0.658], ["Mn", "2a", 0, 0, 0], ["Al", "2c", 0, 0, 0.5]], "relaxed_in": "r²SCAN", "starting_structure": "a calculated one from the Alexandria database"}, "ground_state": {"method": "r²SCAN", "program": "dft", "energy_above_hull_meV_per_atom": 119, "magnetic_order": "antiferromagnetic"}, "notes_on_the_results": {"notes": ["By Löwdin's projections, Al's p orbital along the axis of Vzz holds 0.95 electrons, and the two across it 0.96 each on average. These counts move charge from anions to cations, so they compare only between sites with like neighbours, and to about 0.03 electron. In our tests an imbalance of under 0.2 electron followed the gradient poorly.", "At V1, V2 and Mn, a coarser mesh of k-points may change the gradient by up to a quarter, or by 0.04 × 10²¹ V/m² where it is small."]}, "run_times": {"this_property": ["r²SCAN single point with electric field gradients, 2 runs (12 atoms, spin-polarised): 32 s (576 k-points) and 45 s (1,152 k-points) on 16 vCPUs.", "r²SCAN single point (12 atoms, 576 k-points, spin-polarised): 56 s on 16 vCPUs (Intel Xeon).", "Together these used 35 vCPU-minutes."]}}